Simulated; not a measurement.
{"series": "The A step (close-packed, with a square microfacet) between (111) terraces, on the (113) faces of fluorite crystals", "what_changes": "the crystal", "about": "These values are gathered from the members' own records, and the series may have further members that aren't given here. A pair of members is compared in the methods that have both. The methods disagree on it if two put it in opposite orders, each by more than any stated margin, and it's otherwise too close to tell if one is within that margin. Signs are counted likewise. A percentage is null where the mean size is within the margin. Agreement between methods doesn't show that they're right.", "quantities": [{"quantity": "the step's energy, in meV/Å, with its lowest ending and the chemical potentials midway", "methods_and_checks": ["Single points in VASP on PBEsol's structures, each stretched to the method's own bulk lattice, at 0 K and with no reconstruction. The slabs are about 18 Å thick, with 0.3 eV of smearing. The method missed our check against 13 measured step energies: r²SCAN+rVV10 was within 20% on Cu, Ag, Pt and Pb, but far off on TiN(111) and Nb(110). Its dipoles were 28% and 76% under two measured ones."], "members": [{"member": "CoSi₂", "r²SCAN+rVV10": 245.9, "PBEsol": 236.5, "RPBE": 226.7, "LDA": 248.7}, {"member": "NiSi₂", "r²SCAN+rVV10": 169.4, "PBEsol": 174.1, "RPBE": 127.6, "LDA": 184.2}], "agreement": {"margin": 3.0, "all methods": {"on_each_member's_sign": {"agree": 2, "disagree": 0}, "on_each_pair's_order": {"agree": 1, "disagree": 0}}, "PBEsol against r²SCAN+rVV10": {"on_each_member's_sign": {"agree": 2, "disagree": 0}, "on_each_pair's_order": {"agree": 1, "disagree": 0}, "mean_difference": -2.35, "mean_absolute_difference_as_percent_of_the_mean_size": 3.4, "mean_absolute_difference_in_changes_between_members_as_percent_of_their_mean_size": 18.4}, "RPBE against r²SCAN+rVV10": {"on_each_member's_sign": {"agree": 2, "disagree": 0}, "on_each_pair's_order": {"agree": 1, "disagree": 0}, "mean_difference": -30.5, "mean_absolute_difference_as_percent_of_the_mean_size": 14.7, "mean_absolute_difference_in_changes_between_members_as_percent_of_their_mean_size": 29.5}, "LDA against r²SCAN+rVV10": {"on_each_member's_sign": {"agree": 2, "disagree": 0}, "on_each_pair's_order": {"agree": 1, "disagree": 0}, "mean_difference": 8.8, "mean_absolute_difference_as_percent_of_the_mean_size": 4.2, "mean_absolute_difference_in_changes_between_members_as_percent_of_their_mean_size": 15.7}}}, {"quantity": "the step's dipole, in debye for each period, with its lowest ending and the chemical potentials midway", "methods_and_checks": ["Single points in VASP on PBEsol's structures, each stretched to the method's own bulk lattice, at 0 K and with no reconstruction. The slabs are about 18 Å thick, with 0.3 eV of smearing. The method missed our check against 13 measured step energies: r²SCAN+rVV10 was within 20% on Cu, Ag, Pt and Pb, but far off on TiN(111) and Nb(110). Its dipoles were 28% and 76% under two measured ones."], "members": [{"member": "CoSi₂", "r²SCAN+rVV10": 0.294, "PBEsol": 0.252, "RPBE": 0.227, "LDA": 0.256}, {"member": "NiSi₂", "r²SCAN+rVV10": -0.244, "PBEsol": -0.248, "RPBE": -0.194, "LDA": -0.273}], "agreement": {"margin": 0.02, "all methods": {"on_each_member's_sign": {"agree": 2, "disagree": 0}, "on_each_pair's_order": {"agree": 1, "disagree": 0}}, "PBEsol against r²SCAN+rVV10": {"on_each_member's_sign": {"agree": 2, "disagree": 0}, "on_each_pair's_order": {"agree": 1, "disagree": 0}, "mean_difference": -0.023, "mean_absolute_difference_as_percent_of_the_mean_size": 8.6, "mean_absolute_difference_in_changes_between_members_as_percent_of_their_mean_size": 7.1}, "RPBE against r²SCAN+rVV10": {"on_each_member's_sign": {"agree": 2, "disagree": 0}, "on_each_pair's_order": {"agree": 1, "disagree": 0}, "mean_difference": -0.0085, "mean_absolute_difference_as_percent_of_the_mean_size": 21.7, "mean_absolute_difference_in_changes_between_members_as_percent_of_their_mean_size": 21.7}, "LDA against r²SCAN+rVV10": {"on_each_member's_sign": {"agree": 2, "disagree": 0}, "on_each_pair's_order": {"agree": 1, "disagree": 0}, "mean_difference": -0.0335, "mean_absolute_difference_as_percent_of_the_mean_size": 12.5, "mean_absolute_difference_in_changes_between_members_as_percent_of_their_mean_size": 1.7}}}]}